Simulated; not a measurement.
{"material": "A free film of polar orthorhombic (Pca2₁) HfO2 with (011) faces, 8 layers of cations thick, at its crystal's own lattice, bare", "series": ["A free film of HfO2, about 1.5 nm thick, at its crystal's own lattice, bare. What changes is the phase and its face.", "A free film of HfO2 with faces that come from the fluorite cube's {110}, 8 layers of cations thick, at its crystal's own lattice, bare. What changes is the phase and its face.", "A free film of a compound in the phase polar orthorhombic (Pca2₁) with (011) faces, 8 layers of cations thick, at its crystal's own lattice, bare. What changes is the compound.", "A free film of polar orthorhombic (Pca2₁) HfO2 with (011) faces, at its crystal's own lattice, bare. What changes is the thickness.", "A free film of polar orthorhombic (Pca2₁) HfO2 with (011) faces, 8 layers of cations thick, bare. What changes is the strain.", "A free film of polar orthorhombic (Pca2₁) HfO2 with (011) faces, 8 layers of cations thick, at its crystal's own lattice. What changes is what cancels the polarisation's bound charge.", "A free film of polar orthorhombic (Pca2₁) HfO2 with (011) faces, 8 layers of cations thick, at its crystal's own lattice, with both faces ended alike. What changes is the ending."], "method": "Plane-wave PAW DFT in VASP 6.6.1, with static nuclei and a 600 eV cutoff, on a neutral periodic film of Hf16O32 with 14 Å of vacuum and a dipole correction. It was cut from the crystal's r²SCAN+rVV10 structure (indexed on a cell of 5.225, 5.015 and 5.038 Å at 90.0°, 90.0° and 90.0°), with a face of 5.225 × 7.108 Å at 90.0°. Energies are on a 2×1 k-mesh that is shifted off Γ. Levels are on a 2×2 one with Γ, which can miss a band's edge, and so are HSE06's energies, as differences from r²SCAN+rVV10's. One-shot HSE06 is HSE06's energy and levels on r²SCAN+rVV10's orbitals, without self-consistency. There is no vibrational energy, substrate or electrode. The learned potential PET-MAD, with an electrostatic term of ours, relaxed 474 arrangements of a face on 1 cut between the layers of cations, with the inside held, and then 37 whole films. It also relaxed 7 starts made from the forms that like films take at another thickness or strain, in a smaller cell or in a like compound. This film comes from such a start. With steps from PET-MAD, r²SCAN+rVV10 relaxed 6 structures, and this is the lowest that keeps the phase. The others ended +0.53, +0.53, +0.65, -1.67 and -1.67 eV from it. No larger cell was searched, and no other phase unless this film or a like one fell into it. Every atom was free, with no symmetry. The other functionals' values are single points on that structure and on its crystal's. By our own marks, a film keeps its phase if at most a twentieth of its middle layers' bonds break, as few are new, and as vectors they lie within 0.35 Å of the crystal's on average. A bond that moves by over 1.2 Å counts as broken.", "known_errors": ["r²SCAN+rVV10's bare surface energies, as means over Wulff shapes, against 17 measured on oxides, nearly all by calorimetry on powders: 28% off on average (our mark is 25%), and 7 are too large in size; the changes between them are 79% off (mark 50%), and 37 of 49 go the right way. This missed our marks. The measurements disagree too: monoclinic ZrO2 has 3.45 J/m² by its heat of solution (Radha et al., 2009), and 1.93 by that of adsorbing water (Drazin and Castro, 2015).", "r²SCAN+rVV10's shifts of the outer atoms, against 18 from diffraction on TiO2, Al2O3, MgO and ZnO: 64% off on average (our mark is 40%), and 12 are too large in size; 16 of 18 have the right sign. This missed our marks.", "The crystals' ionisation energies in HSE06, one-shot or self-consistent, against 9 from photoemission on oxides and GaN: 7% off on average (our mark is 10%), and 3 are too large in size; the changes between them are 71% off (mark 50%), and 24 of 27 go the right way. This missed our marks.", "A search with twice the effort, from another seed, found a lower form, by over 0.02 J/m², in 0 of 40 bare films that keep their phase. The largest gain was 0.00 J/m², or 0% of their mean surface energy.", "The records give the forms so found, but a film with no such start may have missed as much.", "In PBEsol, Quantum ESPRESSO's energies for each area differ from VASP's by 1.1% on average, in 82 of our bare films.", "On average over the 348 of our bare HfO2 films that had both, one-shot HSE06 differs from self-consistent HSE06 by 0.3% in the energy for each area, +0.05 eV (+0.6%) in the ionisation energy and +0.13 eV (+2.5%) in the gap.", "Another code, our DFT code, with its own PAW files, puts the polar, antipolar and tetragonal crystals' r²SCAN+rVV10 energies over the monoclinic's within 2.1 meV per cation of VASP's, and within 3.5%."], "doubts": ["Some of these results are doubtful; see the notes after them."], "thickness_at_the_crystal's_density_nm": 1.42, "r²SCAN+rVV10_phase": "Of the 81 bonds that its middle has as cut, it has broken 2, and it has made 3 new. As vectors they lie 0.35 Å from the crystal's. The coordination there is 6.5. So it keeps its phase. It is only metastable, as another film that was found lies 1.67 eV a cell (104 meV per cation) lower in r²SCAN+rVV10, at the same lattice. Of the 81 bonds that that one's middle has as cut, it has broken 10, and it has made 9 new. As vectors they lie 0.66 Å from the crystal's. The coordination there is 6.4. So it has left its phase, as it was cut. Of the compound's crystals that we calculated, each turned and strained to fit, the nearest to its middle is tetragonal (P4₂/nmc), with the atoms a root-mean-square 0.24 Å off, and the next is cubic P-43m (the rhombohedral R3m phase before any strain), at 0.31 Å. That is no close fit.", "energies": {"about": "The film's energy over that of its crystal, for the area of its two faces, so it's their mean.", "excess_energy_J_per_m2": {"r²SCAN+rVV10": 2.156, "r²SCAN": 1.888, "PBEsol": 1.753, "LDA": 1.98, "one-shot HSE06": 1.731, "HSE06": 1.723, "spread_as_percent_of_the_main_value": 20}, "the_compound's_usual_phase": "monoclinic (P2₁/c)", "the_film's_energy_over_that_phase's_crystal_meV_per_cation": {"r²SCAN+rVV10": 669.5, "r²SCAN": 608.7, "PBEsol": 568.0, "LDA": 622.2, "one-shot HSE06": 573.3, "HSE06": 571.7}, "its_own_crystal's_part_of_that_meV_per_cation": {"r²SCAN+rVV10": 44.8, "r²SCAN": 61.7, "PBEsol": 60.0, "LDA": 48.6, "one-shot HSE06": 71.9, "HSE06": 72.4}}, "r²SCAN+rVV10_stress": {"about": "The film's stress beyond its crystal's, as the mean of its two faces. It's positive where a face would shrink, and x is along the cell's first axis.", "excess_stress_N_per_m": {"xx": -2.29, "yy": 2.32, "xy": -2.46}}, "r²SCAN+rVV10_polarisation": {"the_crystal's_bound_charge_by_formal_charges": "0.91 e on each face of the cell (39 μC/cm²), positive on the bottom", "cations'_mean_shift_against_the_anions_along_x_y_and_the_normal_A": {"in_the_crystal": [0.0, 0.204, -0.203], "in_the_film's_middle": [0.017, 0.111, -0.045]}, "about_that_shift": "The film's is the crystal's, plus the mean change in each middle cation's offset from the centre of the 8 anions that are its nearest in the unstrained crystal.", "that_shift_in_the_middle_along_the_crystal's_as_percent_of_it": 38}, "levels_eV": {"the_top's_vacuum_over_the_bottom's": {"r²SCAN+rVV10": 2.06, "r²SCAN": 2.06, "PBEsol": 1.88, "LDA": 1.86, "HSE06": 2.18}, "about_the_edges": "Against the vacuum beside each face. The film's own edges are its last filled and first empty levels, wherever in the film they lie. The crystal's edges are those of the bulk, placed by the mean potential at the middle layers' cations, so they leave out surface states and confinement.", "the_film's_own_edges": {"r²SCAN+rVV10": {"top": {"ionisation_energy": 6.48, "electron_affinity": 3.81}, "bottom": {"ionisation_energy": 4.42, "electron_affinity": 1.75}, "gap": 2.67}, "one-shot HSE06": {"top": {"ionisation_energy": 7.23, "electron_affinity": 3.55}, "bottom": {"ionisation_energy": 5.17, "electron_affinity": 1.49}, "gap": 3.68}, "HSE06": {"top": {"ionisation_energy": 7.17, "electron_affinity": 3.73}, "bottom": {"ionisation_energy": 4.99, "electron_affinity": 1.54}, "gap": 3.44}}, "the_crystal's_edges": {"r²SCAN+rVV10": {"top": {"ionisation_energy": 7.38, "electron_affinity": 2.37}, "bottom": {"ionisation_energy": 5.32, "electron_affinity": 0.31}, "gap": 5.01}, "one-shot HSE06": {"top": {"ionisation_energy": 8.13, "electron_affinity": 1.86}, "bottom": {"ionisation_energy": 6.08, "electron_affinity": -0.2}, "gap": 6.27}, "HSE06": {"top": {"ionisation_energy": 8.14, "electron_affinity": 1.97}, "bottom": {"ionisation_energy": 5.96, "electron_affinity": -0.22}, "gap": 6.18}}}, "r²SCAN+rVV10_structure": {"about": "Coordinations are Hoppe's effective ones, with their weighted bond lengths. An anion's charge is Bader's, with its hydrogens'. A face's anions are those down to 1.2 Å under its outer layer of cations.", "space_group_within_0.05_A": "P1", "its_cut_leaves_two_like_faces": false, "the_crystal": {"coordination": 6.8, "bond_A": 2.131, "bader_charge_e": 2.66, "anions": ["4 O on 3 cations at 2.10 Å, -1.32 e", "4 O on 4 cations at 2.17 Å, -1.34 e"]}, "layers_of_cations_from_the_top": {"coordination": [5.2, 6.2, 6.8, 6.6, 6.3, 6.3, 6.7, 5.3], "bond_A": [2.075, 2.118, 2.123, 2.112, 2.104, 2.112, 2.135, 2.066], "bader_charge_e": [2.6, 2.64, 2.66, 2.65, 2.65, 2.65, 2.65, 2.57]}, "spacings_between_them_A": [1.459, 2.045, 1.48, 2.039, 1.702, 2.024, 1.337], "their_changes_from_the_crystal's_percent": [-17.9, 15.1, -16.7, 14.7, -4.2, 13.9, -24.8], "each_face's_anions_and_any_foreign_ones_inside": {"top": ["2 O on 2 cations at 2.00 Å, -1.25 e", "3 O on 3 cations at 2.10 Å, -1.30 e"], "bottom": ["1 O on 2 cations at 2.00 Å, -1.28 e", "3 O on 3 cations at 2.13 Å, -1.32 e"]}, "cell_A": [[5.225, 0.0, 0.0], [0.0, 7.108, 0.0], [0.0, 0.0, 27.3]], "fractional_positions": {"O": "0.3702 0.9940 0.7445; 0.2286 0.5158 0.7261; 0.6893 0.4674 0.7181; 0.8301 0.8703 0.7176; 0.0835 0.2293 0.6766; 0.5772 0.1498 0.6568; 0.1992 0.7662 0.6566; 0.6799 0.7162 0.6446; 0.8064 0.3988 0.6026; 0.2789 0.4783 0.5995; 0.2212 0.0275 0.5923; 0.7211 0.9774 0.5801; 0.0950 0.7434 0.5452; 0.6046 0.6396 0.5301; 0.2244 0.2626 0.5205; 0.7221 0.2433 0.5181; 0.3359 0.9393 0.4809; 0.9139 0.5429 0.4641; 0.8203 0.9484 0.4602; 0.4225 0.4635 0.4404; 0.1416 0.2052 0.4164; 0.2608 0.7578 0.3940; 0.6395 0.1450 0.3899; 0.7609 0.7129 0.3854; 0.8924 0.3863 0.3399; 0.3510 0.4759 0.3326; 0.2919 0.0138 0.3289; 0.7979 0.9702 0.3177; 0.7327 0.6309 0.2742; 0.2223 0.7449 0.2649; 0.3042 0.2422 0.2578; 0.8230 0.2358 0.2555", "Hf": "0.4085 0.2483 0.7167; 0.4789 0.7468 0.7136; 0.9671 0.5126 0.6695; 0.9148 0.9826 0.6539; 0.4233 0.7627 0.5893; 0.4921 0.2434 0.5844; 0.9705 0.4824 0.5392; 0.0066 0.0146 0.5260; 0.5697 0.7127 0.4582; 0.4912 0.1865 0.4576; 0.0837 0.4919 0.4015; 0.9789 0.9744 0.3897; 0.5129 0.7452 0.3261; 0.5750 0.2361 0.3168; 0.0490 0.4735 0.2768; 0.0796 0.0137 0.2681"}}, "notes_on_the_results": {"doubts": ["By formal charges, the crystal's polarisation and any moved ions leave over 11 μC/cm² on each face. So its energy and stress include those of the field and the changed polarisation throughout it, and aren't its faces' own.", "Any faces with which it leaves its phase are passed over, so its faces needn't be those that it has at other thicknesses.", "No barrier towards the lower film was calculated, so this one may only rest on a shoulder on the way there."]}, "run_times": ["a crystal's r²SCAN+rVV10 relaxation in VASP, with steps from PET-MAD, 6 runs (12 atoms): 264 to 519 s each on 8 vCPUs (AMD EPYC).", "a search of the faces with the learned potential PET-MAD, 2 runs (48 atoms): 299 to 435 s each on 16 vCPUs (AMD EPYC, Intel Xeon).", "a film's r²SCAN+rVV10 relaxation in VASP, with steps from PET-MAD, 7 runs (48 atoms): 520 to 2,194 s each on 16 vCPUs (AMD EPYC, Intel Xeon).", "relaxations with the learned potential PET-MAD (48 atoms): 75 s on 8 vCPUs (AMD EPYC).", "a film's single points in VASP, in r²SCAN+rVV10, r²SCAN, PBEsol and the LDA, with Bader's charges by critic2 (48 atoms): 600 s on 16 vCPUs (Intel Xeon).", "a film's one-shot HSE06 single point in VASP, after one in r²SCAN+rVV10 (48 atoms): 608 s on 16 vCPUs (Intel Xeon).", "a film's HSE06 single point in VASP, after one in r²SCAN+rVV10 (48 atoms): 4,595 s on 32 vCPUs (AMD EPYC).", "a crystal's single points in VASP, in r²SCAN+rVV10, r²SCAN, PBEsol and the LDA, with Bader's charges by critic2, 2 runs (12 atoms): 138 to 257 s each on 8 vCPUs (AMD EPYC, Intel Xeon).", "a crystal's one-shot HSE06 single point in VASP, after one in r²SCAN+rVV10, 3 runs (12 atoms): 124 to 135 s each on 8 vCPUs (AMD EPYC, Intel Xeon).", "a crystal's HSE06 single point in VASP, after one in r²SCAN+rVV10, 3 runs (12 atoms): 583 to 711 s each on 32 vCPUs (AMD EPYC).", "a crystal's r²SCAN+rVV10 relaxation in VASP, with steps from PET-MAD, 3 runs (12 to 24 atoms): 415 to 482 s each on 16 vCPUs (AMD EPYC).", "a crystal's single points in VASP, in r²SCAN+rVV10, r²SCAN, PBEsol and the LDA, with Bader's charges by critic2 (12 atoms): 176 s on 16 vCPUs (AMD EPYC)."]}